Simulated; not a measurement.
{"material": "amorphous B₆₆Si₂₈O₆ at 2.515 g/cm³", "family": "covalent amorphous films", "design": {"base": "B", "second": "Si", "second_percent": 28, "third": "O", "third_percent": 6, "fourth": null, "fourth_percent": 0, "packing": 104}, "nominal_atomic_percent": {"B": 66.0, "O": 6.0, "Si": 28.0}, "method": "One cell of this glass, which learned potentials quenched from the melt and DFT then relaxed. One cell's values scatter about the glass's. Springs hindered gas molecules from forming while it was hot, and where there is Si they also hinder any O from bonding to C or H. The density is an input. So fast a quench leaves far more dangling bonds than a real film has, and the composition may really crystallise or unmix. VASP then calculated the cells in r²SCAN+rVV10 at one k-point, without spin. A cell counts as relaxed if no force is over 0.15 eV/Å. A learned potential proposes how the ions follow a strain or a field, and directions in which it slides are pinned. That can leave one cell's modulus a fifth too high. The moduli are Voigt's averages, an upper bound. Neighbours are counted within 0.4 Å of the sum of their covalent radii but not across four-membered rings, and their means are over the atoms other than hydrogen. The mean bond length averages each kind of bond's median, and leaves out bonds to hydrogen. The formation energy is from the elements' crystals and molecules, whose runs had their own cutoff and k-meshes, with no correction. The electrons' responses are plain r²SCAN's. The spectrum is of independent electrons on a finer mesh, with the empty bands raised by HSE06's shift. The index is at 633 nm, from ε∞ in a finite field, with that spectrum's dispersion. A defect's absorption can pull a cell's index below √ε∞.", "check_against_measurements": {"summary": "Against measurements on deposited films, at their measured densities, this method's mean error, and its root-mean-square error in a change, were: Young's modulus 15% high and 31% (9 cases, and 4 with no value); index 31% high and 76% (10 cases, and 7 with no value); dielectric constant κ 4% low and 23% (13 cases, and 1 with no value). Over amorphous materials of all sorts, they were 1% high and 2% for 50 bond lengths, and 1% high and 13% for 53 coordination numbers. The index did no better than predicting no change. No formation energy or thermal conductivity was compared.", "properties": {"Young's modulus": {"bar": "missed, with an error in a change of 31%, against a bar of 22% and 143% for predicting no change", "least_change_taken_as_resolved": "37%"}, "dielectric constant κ": {"bar": "missed, with an error in a change of 23%, against a bar of 15% and 40% for predicting no change", "least_change_taken_as_resolved": "27%"}, "mean bond length": {"bar": "missed, with an error in a change of 2.7% among films, against a bar of 2% and 22% for predicting no change", "least_change_taken_as_resolved": "4%"}, "mean coordination number": {"bar": "missed, with an error in a change of 13% (15% among films), against a bar of 10% and 69% for predicting no change", "least_change_taken_as_resolved": "17%"}}, "failed": {"refractive index": "an error in a change of 76%, against a bar of 3.5% and 18% for predicting no change"}}, "atoms_in_the_cell": {"B": 66, "O": 6, "Si": 28}, "density_g_per_cm3": 2.515, "youngs_modulus_gpa": 215.127, "mean_coordination": 4.98, "mean_bond_length_angstrom": 1.888, "formation_energy_ev_per_atom": 0.051, "pressure_gpa": -0.282, "bulk_modulus_gpa": 132.949, "shear_modulus_gpa": 87.427, "failures": [], "structure_from_the_learned_potential": {"cubic_cell_side_angstrom": 10.176, "positions_angstrom": {"B": [[7.365, 3.634, 7.471], [4.543, 9.734, 6.656], [8.68, 1.093, 2.872], [8.688, 2.598, 3.827], [8.852, 6.351, 6.227], [0.21, 7.998, 0.442], [8.008, 4.097, 2.601], [0.675, 6.838, 9.251], [7.616, 9.04, 6.817], [7.47, 9.833, 5.099], [7.335, 7.203, 6.57], [3.467, 6.648, 5.31], [6.131, 5.964, 7.221], [0.517, 7.568, 5.039], [7.519, 8.51, 3.817], [5.015, 2.51, 7.06], [1.541, 0.133, 9.375], [0.256, 9.972, 0.312], [2.313, 3.037, 4.627], [3.104, 4.72, 1.813], [8.666, 4.439, 0.766], [1.058, 0.279, 3.758], [0.094, 1.679, 3.308], [9.634, 4.919, 2.105], [6.732, 8.186, 5.34], [0.465, 3.211, 3.974], [7.71, 3.709, 5.763], [1.977, 4.569, 7.455], [5.528, 2.259, 5.443], [9.077, 8.887, 8.041], [2.072, 7.536, 10.079], [2.115, 1.793, 5.931], [8.965, 2.757, 0.204], [8.052, 1.515, 1.221], [7.813, 5.883, 7.587], [5.517, 1.003, 6.512], [6.01, 0.164, 9.205], [8.846, 4.678, 6.731], [8.74, 9.743, 3.825], [1.847, 7.679, 8.282], [7.899, 6.896, 4.711], [0.192, 7.744, 7.719], [6.739, 4.891, 8.535], [9.048, 9.153, 9.782], [9.999, 0.077, 8.796], [6.22, 1.464, 8.043], [0.425, 1.718, 6.375], [0.007, 9.128, 4.592], [1.139, 1.824, 4.611], [8.556, 5.099, 4.99], [6.842, 1.276, 5.149], [7.373, 2.352, 2.59], [9.095, 9.887, 5.701], [0.075, 3.808, 0.77], [1.727, 9.111, 0.591], [1.709, 9.149, 4.639], [6.23, 9.944, 7.499], [9.241, 7.915, 3.743], [2.603, 8.956, 9.186], [9.246, 7.529, 9.2], [0.205, 4.132, 7.312], [1.345, 9.332, 7.869], [1.775, 6.476, 4.607], [7.468, 3.189, 1.064], [9.445, 4.337, 3.74], [6.043, 3.668, 6.288]], "O": [[5.506, 5.036, 6.198], [0.049, 2.634, 7.454], [10.112, 7.096, 6.407], [9.574, 0.864, 6.29], [8.022, 2.406, 5.117], [7.561, 2.195, 7.938]], "Si": [[4.727, 8.262, 5.396], [1.79, 5.974, 2.65], [4.59, 9.009, 8.624], [3.058, 2.863, 7.383], [3.75, 6.211, 0.568], [4.82, 1.521, 10.136], [3.068, 7.82, 3.681], [3.811, 3.64, 3.407], [2.42, 9.751, 2.427], [2.941, 6.349, 7.264], [0.857, 4.888, 9.13], [2.64, 1.811, 9.446], [7.905, 6.043, 9.856], [4.678, 0.264, 2.158], [6.828, 5.574, 3.378], [9.931, 6.965, 2.114], [7.398, 9.965, 0.386], [5.896, 3.81, 10.15], [4.843, 5.376, 4.627], [2.023, 3.57, 0.641], [5.531, 2.018, 3.388], [2.546, 10.036, 6.305], [4.82, 6.634, 8.586], [10.16, 1.512, 1.349], [6.4, 8.779, 2.119], [9.148, 1.879, 8.611], [6.067, 6.618, 1.265], [1.665, 4.693, 5.477]]}}, "structure_relaxed_by_dft": {"cubic_cell_side_angstrom": 10.176, "positions_angstrom": {"B": [[7.494, 3.681, 7.363], [4.516, 9.829, 6.692], [8.687, 1.046, 2.893], [8.748, 2.56, 3.807], [8.827, 6.33, 6.249], [0.222, 8.0, 0.466], [7.927, 4.123, 2.445], [0.704, 6.866, 9.266], [7.591, 9.036, 6.861], [7.479, 9.824, 5.132], [7.303, 7.186, 6.62], [3.589, 6.778, 5.212], [6.094, 5.977, 7.251], [0.522, 7.592, 5.092], [7.559, 8.464, 3.866], [5.094, 2.585, 7.114], [1.501, 0.141, 9.369], [0.236, 9.931, 0.323], [2.186, 3.16, 4.583], [3.106, 4.735, 1.734], [8.593, 4.395, 0.684], [1.1, 0.249, 3.852], [0.105, 1.62, 3.313], [9.504, 4.951, 2.039], [6.737, 8.198, 5.39], [0.405, 3.166, 3.837], [7.713, 3.725, 5.648], [2.097, 4.602, 7.489], [5.582, 2.298, 5.476], [9.028, 8.854, 8.072], [2.123, 7.553, 10.051], [2.201, 1.841, 5.864], [8.995, 2.721, 0.18], [8.084, 1.471, 1.244], [7.773, 5.762, 7.628], [5.591, 1.039, 6.547], [6.008, 0.292, 9.285], [8.898, 4.649, 6.7], [8.728, 9.745, 3.88], [1.837, 7.734, 8.25], [7.885, 6.882, 4.761], [0.163, 7.744, 7.756], [6.643, 4.787, 8.454], [9.02, 9.132, 9.8], [9.982, 0.041, 8.813], [6.297, 1.604, 8.08], [0.347, 1.734, 6.322], [0.002, 9.136, 4.678], [1.067, 1.854, 4.693], [8.514, 5.121, 4.904], [6.883, 1.27, 5.154], [7.399, 2.37, 2.577], [9.076, 9.857, 5.759], [0.029, 3.792, 0.809], [1.731, 9.117, 0.591], [1.681, 9.059, 4.744], [6.23, 10.009, 7.605], [9.306, 7.894, 3.803], [2.592, 9.009, 9.179], [9.262, 7.49, 9.245], [0.282, 4.145, 7.247], [1.285, 9.376, 7.885], [1.825, 6.529, 4.698], [7.443, 3.075, 0.962], [9.394, 4.332, 3.652], [6.104, 3.732, 6.274]], "O": [[5.538, 5.081, 6.135], [0.157, 2.62, 7.455], [10.092, 7.07, 6.463], [9.528, 0.854, 6.366], [8.036, 2.383, 5.081], [7.712, 2.227, 7.802]], "Si": [[4.788, 8.28, 5.583], [1.883, 6.019, 2.658], [4.56, 9.065, 8.632], [3.115, 2.866, 7.406], [3.783, 6.274, 0.516], [4.612, 1.294, 0.209], [3.052, 7.791, 3.599], [3.759, 3.692, 3.398], [2.394, 9.735, 2.462], [2.907, 6.442, 7.176], [0.943, 4.931, 9.062], [2.593, 1.804, 9.455], [7.875, 6.005, 9.799], [4.662, 0.198, 2.357], [6.77, 5.593, 3.24], [9.956, 6.935, 2.144], [7.407, 9.975, 0.422], [5.931, 3.217, 9.784], [4.859, 5.397, 4.569], [1.963, 3.6, 0.619], [5.535, 2.064, 3.419], [2.495, 10.044, 6.324], [4.761, 6.67, 8.543], [10.137, 1.462, 1.362], [6.436, 8.792, 2.174], [9.207, 1.855, 8.588], [6.039, 6.734, 1.226], [1.583, 4.73, 5.55]]}}, "run_times": ["melt and quenches on learned NEPs in LAMMPS, and an anneal on PET-MAD-S 1.6, 6 runs (100 atoms): 10,246 to 10,727 s each on 4 vCPUs (AMD EPYC).", "r²SCAN+rVV10 relaxation in VASP, 6 runs (100 atoms): 553 to 1,417 s each on 16 vCPUs (AMD EPYC, Intel Xeon).", "r²SCAN response to a field in VASP, 2 runs (100 atoms): 1,108 to 1,436 s each on 16 vCPUs (AMD EPYC).", "r²SCAN+rVV10 force constants in VASP, with no result: 308 s on 16 vCPUs (Intel Xeon).", "r²SCAN+rVV10 elastic constants in VASP, with no result: 436 s on 16 vCPUs (AMD EPYC).", "HSE06 levels in VASP, 4 runs (100 atoms): 68 to 103 s each on 16 vCPUs (AMD EPYC, Intel Xeon).", "r²SCAN optical spectrum in VASP, 4 runs (100 atoms): 240 to 465 s each on 16 vCPUs (AMD EPYC, Intel Xeon).", "r²SCAN response to a field in VASP, with no result, 2 runs: 2,424 to 3,816 s each on 16 vCPUs (AMD EPYC, Intel Xeon).", "r²SCAN+rVV10 elastic constants in VASP, 5 runs (100 atoms): 941 to 1,519 s each on 16 vCPUs (AMD EPYC).", "r²SCAN+rVV10 force constants in VASP (100 atoms): 391 s on 16 vCPUs (Intel Xeon)."]}